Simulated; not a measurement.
{"formula": "Ca3MgSe4", "space_group": "P4/mmm", "property": "Seebeck coefficient against doping and temperature", "of": {"carriers": "electrons"}, "method": {"name": "Boltzmann equation at a constant relaxation time, on r²SCAN's bands with spin–orbit coupling and without rVV10", "program": "The DFT code and BoltzTraP2 26.3.1", "known_error": "In our only tests with gaps over 1 eV in r²SCAN, on three oxides and TiCoSb, whose gaps reach 2.2 eV, it fell short of all 14 measured coefficients, typically by a third. Our checks add no k-points between the lines that a note describes, so a value can occasionally be off by several times what they show, above all where many bands cross near an edge, as in a supercell."}, "notes": ["Each mass is that of one parabolic band with as many electrons and the same conductivity or Seebeck coefficient.", "While one sign of carrier conducts, the coefficient depends on how the relaxation time changes with energy, and not on its length. The second set of values has scattering in proportion to the density of states, which in doped crystals missed measurements by more, nearly always falling short, and sometimes had the wrong sign.", "Doping only moves the Fermi level in the static crystal's bands, which is crude at 10²¹ per cm³. Phonon drag and polarons are left out, and whether the crystal can be so doped or so heated isn't calculated.", "The remaining notes are on the crystal's structure and ground state.", "The gap in r²SCAN+rVV10 is typically 20 to 30% too narrow, by our tests."], "caution": "Some of these results are doubtful; see the notes after them.", "structure": {"cell": {"a": 4.118, "c": 11.569}, "sites": [["Ca", "1a", 0, 0, 0], ["Ca", "2h", 0.5, 0.5, 0.2546], ["Mg", "1b", 0, 0, 0.5], ["Se", "1c", 0.5, 0.5, 0], ["Se", "1d", 0.5, 0.5, 0.5], ["Se", "2g", 0, 0, 0.2596]], "relaxed_in": "r²SCAN+rVV10", "starting_structure": "a calculated one, made by putting other elements into a structure from the Materials Project or the Crystallography Open Database and relaxing it with the learned potential PET-OMat"}, "values": {"net_doping_per_cm3": [1e+18, 1e+19, 1e+20, 1e+21], "seebeck_coefficient_microvolt_per_K": {"300 K": [-448, -252, -79, -27], "600 K": [-530, -333, -153, -56], "900 K": [-592, -395, -210, -85]}, "seebeck_coefficient_with_scattering_by_density_of_states_microvolt_per_K": {"300 K": [-420, -229, -57, -3], "600 K": [-490, -293, -100, -10], "900 K": [-530, -332, -140, -23]}, "seebeck_coefficient_by_axis_microvolt_per_K": {"a": {"300 K": [-448, -252, -77, -26], "600 K": [-526, -328, -145, -56], "900 K": [-583, -386, -200, -85]}, "c": {"300 K": [-404, -217, -277, -32], "600 K": [-718, -526, -333, -59], "900 K": [-745, -546, -331, -84]}}, "conductivity_over_relaxation_time_1e18_per_ohm_m_s": {"300 K": [0.064, 0.64, 6.2, 51], "600 K": [0.062, 0.62, 6.0, 49], "900 K": [0.059, 0.59, 5.8, 47]}, "conductivity_over_relaxation_time_by_axis_1e18_per_ohm_m_s": {"a": {"300 K": [0.095, 0.95, 9.1, 61], "600 K": [0.091, 0.9, 8.6, 60], "900 K": [0.084, 0.84, 8.0, 59]}, "c": {"300 K": [0.0025, 0.022, 0.19, 30], "600 K": [0.0046, 0.047, 0.79, 28], "900 K": [0.01, 0.1, 1.4, 25]}}, "fermi_level_above_the_conduction_band_bottom_eV": {"300 K": [-0.07, -0.01, 0.11, 0.43], "600 K": [-0.19, -0.07, 0.09, 0.42], "900 K": [-0.34, -0.16, 0.05, 0.4]}, "conductivity_mass_in_electron_masses": {"300 K": [0.44, 0.44, 0.46, 0.56], "600 K": [0.45, 0.46, 0.47, 0.57], "900 K": [0.47, 0.48, 0.49, 0.59]}, "seebeck_mass_in_electron_masses": {"300 K": [0.7, 0.69, 0.59, 0.92], "600 K": [0.67, 0.66, 0.68, 0.96], "900 K": [0.72, 0.72, 0.75, 0.99]}, "highest_power_factor_over_relaxation_time_1e10_W_per_m_K2_s": {"300 K": 5.3, "600 K": 18, "900 K": 35}, "doping_at_that_power_factor_per_cm3": {"300 K": 4e+20, "600 K": 4e+20, "900 K": 6e+20}, "seebeck_coefficient_at_that_power_factor_microvolt_per_K": {"300 K": -49, "600 K": -86, "900 K": -106}, "with_a_coefficient_of_at_least_100_microvolt_per_K": {"highest_power_factor_over_relaxation_time_1e10_W_per_m_K2_s": {"300 K": 5.0, "600 K": 17}, "doping_at_that_power_factor_per_cm3": {"300 K": 3e+19, "600 K": 3e+20}, "seebeck_coefficient_at_that_power_factor_microvolt_per_K": {"300 K": -161, "600 K": -101}}, "gap_of_these_bands_eV": 2.34}, "ground_state": {"method": "r²SCAN+rVV10", "program": "dft", "energy_above_hull_meV_per_atom": 34, "magnetic_order": "none"}, "notes_on_the_results": {"notes": ["The bands have a gap of 2.34 eV, against a gap of 2.48 eV without spin–orbit coupling.", "Within 0.3 eV of their bottom, the conduction bands have minima at Γ (one valley) and at M (one valley, shared by 2 bands, 0.17 eV higher). Valleys with a barrier of under 15 meV between them count as one. Where two bands cross, the interpolation can make the crossing look like a valley.", "The sums count the calculated bands' states within 1.2 eV of the band edges, with BoltzTraP2's limit on the Fermi function's argument (fd._FD_XMAX) set to 60. For the second set, our script finds the mean squared velocity at each energy in bins of 0.005 meV, on up to eight randomly shifted k-meshes.", "BoltzTraP2 interpolated the bands from 382 k-points that symmetry leaves distinct, and misses further points near the edges by about 1 meV. The crystal's lattice planes lie up to 11.6 Å apart, so each k-point near a band edge was put on a line of 16 across the zone, at right angles to those planes. As a check, the sums were repeated with lines of half as many, and with a Fourier series that is smoother from one line to the next, each time with other random shifts. That changes the given tables of Seebeck coefficients and conductivities by 2% or less, with a coefficient's size taken as at least 86 μV/K and at most 500.", "The values without an axis are for grains of all orientations side by side. It can conduct under 5% as well along c as it does at best, so the coefficient there is of little use.", "The highest power factor is sought among the dopings of 10¹⁷ to 10²¹ per cm³ that give the coefficient the carriers' own sign, and leave the Fermi level within 0.5 eV of the gap. At 300 and 600 K its coefficient is under 100 μV/K in size, so the carriers' own conduction of heat would leave a poor thermoelectric."]}, "run_times": {"this_property": ["r²SCAN single point, 2 runs (8 atoms): 3 s (50 k-points) and 5 s (196 k-points) on 4 vCPUs.", "r²SCAN single point with band energies, 3 runs (8 atoms, 50 k-points): from 4 s (bands at 5 k-points) to 6 s (bands at 7 k-points) on 4 vCPUs, summing to 16 s.", "r²SCAN+SOC single point with band energies, 3 runs (8 atoms, 50 k-points): from 8 s (bands at 30 k-points) to 9 s (bands at 58 k-points) on 16 vCPUs (AMD EPYC), summing to 25 s.", "r²SCAN+SOC single point with band energies, 2 runs (8 atoms, 50 k-points, bands at 142 k-points): 2.0 to 3.3 min each on 4 vCPUs (Intel Xeon).", "BoltzTraP2, band interpolation and Boltzmann transport, 3 runs (8 atoms, 11 bands): from 13 s (207 irreducible k-points) to 15 s (382 irreducible k-points) on 4 vCPUs (Intel Xeon), summing to 42 s.", "BoltzTraP2, band interpolation and search for valleys (8 atoms, 11 bands, 104 irreducible k-points): 2 s on 4 vCPUs (AMD EPYC).", "Together these used 33 vCPU-minutes."]}}